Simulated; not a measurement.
{"formula": "La6IrP2S3", "space_group": "C2/m", "property": "electric field gradients and quadrupole couplings", "method": {"name": "r²SCAN+rVV10", "program": "dft", "known_error": "These runs use's own PAW data, which differ from the ground state's."}, "notes": ["The gradients are for atoms at rest. Vzz is the tensor's principal value of largest size. A coupling is the size of eQVzz/h, for the isotope's tabulated quadrupole moment Q (Stone, IAEA, INDC(NDS)-0833, 2021). A site's number counts its element's sites in the structure's order.", "Spin–orbit coupling is left out, which can move the gradients at and beside Ir. In our tests it moved some heavy elements' by next to nothing, and Bi's in Bi₂Se₃ by over half."], "caution": "Some of these results are doubtful; see the notes after them.", "values": {"sites": {"La1": {"Vzz_1e21_V_per_m2": 5.33, "asymmetry": 0.16, "isotope": "139La", "quadrupole_coupling_size_MHz": 26.6, "highest_NQR_line_MHz": 5.68}, "La2": {"Vzz_1e21_V_per_m2": -0.73, "asymmetry": 0.75, "isotope": "139La", "quadrupole_coupling_size_MHz": 3.61, "highest_NQR_line_MHz": 0.728}, "La3": {"Vzz_1e21_V_per_m2": -2.19, "asymmetry": 0.99, "isotope": "139La", "quadrupole_coupling_size_MHz": 10.9, "highest_NQR_line_MHz": 2.09}, "Ir": {"Vzz_1e21_V_per_m2": 17.4, "asymmetry": 0.62, "Vzz_axis": "towards a neighbouring La", "isotope": "191Ir", "quadrupole_coupling_size_MHz": 343, "highest_NQR_line_MHz": 182}, "P": {"Vzz_1e21_V_per_m2": 0.84, "asymmetry": 0.63}, "S1": {"Vzz_1e21_V_per_m2": -0.89, "asymmetry": 0.45, "isotope": "33S", "quadrupole_coupling_size_MHz": 1.49, "highest_NQR_line_MHz": 0.771}, "S2": {"Vzz_1e21_V_per_m2": -0.69, "asymmetry": 0.56, "isotope": "33S", "quadrupole_coupling_size_MHz": 1.16, "highest_NQR_line_MHz": 0.608}}}, "structure": {"cell": {"a": 18.281, "b": 4.191, "c": 8.495, "beta": 103.32}, "sites": [["La", "4i", 0.1612, 0, 0.0853], ["La", "4i", 0.1685, 0, 0.5817], ["La", "4i", 0.4996, 0, 0.7561], ["Ir", "2a", 0, 0, 0], ["P", "4i", 0.3339, 0, 0.6642], ["S", "2c", 0, 0, 0.5], ["S", "4i", 0.3306, 0, 0.166]], "relaxed_in": "r²SCAN+rVV10", "starting_structure": "a calculated one from the Alexandria database"}, "ground_state": {"method": "r²SCAN+rVV10", "program": "dft", "energy_above_hull_meV_per_atom": 38, "magnetic_order": "none"}, "notes_on_the_results": {"notes": ["By Löwdin's projections in the DFT code, Ir's d orbitals hold 8.19 electrons, and dxy + dx²−y² − (dxz + dyz)/2 − dz² is +0.04, with z along the axis of Vzz. These counts move charge from anions to cations, so they compare only between sites with like neighbours, and to about 0.03 electron. A positive imbalance makes Vzz more positive, but uneven p orbitals, which aren't counted, often outweigh it.", "The gradient at Ir is less sure than the known error says.", "At La1, La2, La3, P, S1 and S2, a coarser mesh of k-points may change the gradient by up to a quarter, or by 0.04 × 10²¹ V/m² where it is small.", "Where the asymmetry is near 1, Vzz's sign and axis say little."]}, "run_times": {"this_property": ["r²SCAN+rVV10 single point with electric field gradients (12 atoms, 648 k-points): 3.0 min on 4 vCPUs (Intel Xeon).", "r²SCAN+rVV10 single point with electric field gradients on a coarser k-mesh as a check (12 atoms, 288 k-points): 2.3 min on 4 vCPUs (Intel Xeon).", "r²SCAN+rVV10 single point (12 atoms, 288 k-points): 20 s on 16 vCPUs (AMD EPYC).", "Together these used 26 vCPU-minutes."]}}